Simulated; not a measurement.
{"formula": "Ca2ZrTiSi2O10", "space_group": "P-1", "property": "band gap", "method": {"name": "HSE06, without phonons or spin–orbit coupling, but for the values that name the coupling", "program": "dft"}, "notes": ["Coordinates of k are in the reciprocal axes of the conventional cell."], "structure": {"cell": {"a": 5.415, "b": 5.583, "c": 7.252, "alpha": 104.26, "beta": 102.65, "gamma": 106.41}, "sites": [["Ca", "2i", 0.3373, 0.6684, 0.7041], ["Zr", "1a", 0, 0, 0], ["Ti", "1b", 0, 0, 0.5], ["Si", "2i", 0.323, 0.6858, 0.2556], ["O", "2i", 0.0876, 0.9294, 0.7379], ["O", "2i", 0.0943, 0.6815, 0.3733], ["O", "2i", 0.2724, 0.3915, 0.1113], ["O", "2i", 0.323, 0.8888, 0.1289], ["O", "2i", 0.3894, 0.2396, 0.5691]], "relaxed_in": "r²SCAN", "starting_structure": "a calculated one from the Materials Project"}, "values": {"band_gap_eV": 5.02, "gap_type": "indirect", "valence_top_at": "zone-boundary point k = (0, 0.5, −0.5)", "conduction_bottom_at": "zone-boundary point k = (0, 0.5, 0)", "least_direct_gap_eV": 5.05, "least_direct_gap_at": "zone-boundary point k = (0, 0.5, −0.5)", "band_gap_with_spin_orbit_eV": 5.02}, "ground_state": {"method": "r²SCAN", "program": "dft", "energy_above_hull_meV_per_atom": 10, "band_gap_eV": 3.67, "magnetic_order": "none"}, "notes_on_the_results": {"notes": ["Spin–orbit coupling doesn't change the gap in r²SCAN on this structure, and so is taken not to change HSE06's."], "on_the_method": {"known_error": "In our tests on 35 oxides of early transition metals to which it gave over 4 eV, HSE06's gap was always wider than the measured one, mostly an edge of absorption, by 1.0 eV on average."}}, "run_times": {"this_property": ["HSE06 single point with band energies (16 atoms, 36 k-points, bands at 6 k-points): 21 s on 16 vCPUs (AMD EPYC).", "r²SCAN+SOC single point with band energies (16 atoms, 60 k-points, with a search for the band edges over many further k-points): 20 s on 16 vCPUs (AMD EPYC).", "Together these used 11 vCPU-minutes.", "Of these, the runs added for a study of the band edges with spin–orbit coupling (methods run: r²SCAN+SOC) used 5.3 vCPU-minutes.", "A calculation may also rest on runs that weren't added for it."]}}